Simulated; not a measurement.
{"formula": "Bi6GaO12", "space_group": "R-3", "property": "magnetic ground state among collinear orders", "method": {"name": "r²SCAN", "program": "dft", "known_error": "On oxides and halides that come out as metals without a U in our tests, it told rightly whether a magnet has a net moment or is an antiferromagnet in 25 of 44, and gave moments to 32 of 38 that have no magnetic order. Its competing phases and elements may have used one too. Put on one zero, their energies agreed within 0.13 meV per atom in nine of ten, but about one magnetic run in fifty ended in another state."}, "notes": ["The moments are spins alone, and a site's is that within a sphere whose radius is about 0.4 of its atom's shortest bond.", "A label such as O1 counts that element's sites, in the structure's order.", "The values with spin–orbit coupling rest on a further run, with no atom moved and the spins started along c. All the others leave it out.", "The polarisation is averaged over about 0.1 eV.", "Without a U, r²SCAN can turn an insulating oxide or halide with moments into a metal.", "r²SCAN can give a metal moments that are too large, or that the real one lacks, and can choose the wrong order."], "caution": "Some of these results are doubtful; see the notes after them.", "structure": {"cell": {"a": 10.014, "c": 9.49}, "sites": [["Bi", "18f", 0.0525, 0.2554, 0.6674], ["Ga", "3a", 0, 0, 0], ["O", "18f", 0.0398, 0.2121, 0.3862], ["O", "18f", 0.0486, 0.1912, 0.8896]], "relaxed_in": "r²SCAN", "starting_structure": "a calculated one from the Alexandria database"}, "values": {"magnetic_order": "ferromagnetic", "kind_of_order_is_decided_in_this_method": false, "net_moment_μB_per_formula_unit": 1.73, "magnetisation_T": 0.073, "site_moments_μB": {"Bi": 0.03, "O1": 0.13, "O2": 0.1}, "spin_polarisation_at_fermi_level_percent": 3, "with_spin_orbit": {"net_spin_moment_μB_per_formula_unit": 1.76}, "without_it_on_the_same_k_points": {"net_spin_moment_μB_per_formula_unit": 1.78}, "list_of_orders": [{"order": "parallel spins", "energy_meV_per_magnetic_atom": 0}, {"order": "no moments", "energy_meV_per_magnetic_atom": 1.5}]}, "ground_state": {"method": "r²SCAN", "program": "dft", "energy_above_hull_meV_per_atom": 141}, "notes_on_the_results": {"notes": ["By their coarse meshes of k-points, the list's energies can be several meV off.", "The magnetic order is undecided, since the lowest states are too close to rank with confidence. One of them has no moments, and the values are for another.", "This is the lowest state found from eight collinear starts. The list's distances and energies, per O, are from rougher runs with fewer k-points, on the structure relaxed from parallel spins. With the full k-points, and relaxed only where that promised a gain, the best other state lies 1.0 meV per O higher.", "It isn't a half-metal: the majority spin has a gap of 3.04 eV, but the Fermi level lies 0.17 eV below it.", "By the formula's charges, its Bi has a partly filled s shell, so in the real crystal those ions may split into two valences, and have no moments. In our tests the lowest forms of BaBiO₃, SrBiO₃ and BiO₂ had two Bi sites and no moments."]}}